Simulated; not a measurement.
{"formula": "CaCoTa2N4", "space_group": "Cmcm", "property": "magnetic ground state among collinear orders", "method": {"name": "r²SCAN", "program": "dft", "known_error": "On metals of V to Ni other than oxides and halides in our tests, it told rightly whether a magnet has a net moment or is an antiferromagnet in 82 of 96, made strong magnets' net moments 14% too large on average, and gave moments to 13 of 22 that have no magnetic order. Its competing phases and elements may have used any of our builds. Put on one zero, their energies agreed within 0.13 meV per atom in nine of ten, but about one magnetic run in fifty ended in another state."}, "notes": ["The moments are spins alone, and a site's is that within a sphere whose radius is about 0.4 of its atom's shortest bond.", "A label such as N2 counts that element's sites, in the structure's order.", "The values with spin–orbit coupling rest on a further run, with no atom moved and the spins started along c. All the others leave it out.", "Plain r²SCAN's moments in the antiferromagnetic metals that we tested were about right where the measured ones are large, but 1 to 2 μB too high where those are about 2 μB or less. Plain r²SCAN also gives moments, small or large, to many metals that have no magnetic order.", "r²SCAN puts the magnetic metals Cr, Fe and Co too low in energy beside many of their compounds, so this crystal's energy above the hull may be too high."], "caution": "Some of these results are doubtful; see the notes after them.", "values": {"magnetic_order": "antiferromagnetic", "kind_of_order_is_decided_in_this_method": true, "net_moment_μB_per_formula_unit": 0.0, "site_moments_μB": {"Co": [1.53, -1.53], "Ta": [0.05, -0.05], "N2": [0.15, -0.15]}, "with_spin_orbit": {"sizes_of_spin_moments_μB": {"Co": 1.53, "N": {"from": 0.0, "to": 0.15}}}, "without_it_on_the_same_k_points": {"sizes_of_spin_moments_μB": {"Co": 1.53, "N": {"from": 0.0, "to": 0.15}}}, "list_of_orders": [{"order": "the ground state's order (spins opposed in none of the Co–Co pairs at 3.11 Å, none at 5.52 Å and all at 5.93 Å)", "energy_meV_per_magnetic_atom": -54}, {"order": "spins opposed in none of the Co–Co pairs at 3.11 Å, all at 5.52 Å and all at 5.93 Å", "energy_meV_per_magnetic_atom": -32}, {"order": "spins opposed in none of the Co–Co pairs at 3.11 Å, none at 5.52 Å and half at 5.93 Å", "energy_meV_per_magnetic_atom": -29}, {"order": "spins opposed in none of the Co–Co pairs at 3.11 Å, all at 5.52 Å and half at 5.93 Å", "energy_meV_per_magnetic_atom": -23}, {"order": "parallel spins", "energy_meV_per_magnetic_atom": 0}, {"order": "spins opposed in all of the Co–Co pairs at 3.11 Å, half at 5.52 Å and half at 5.93 Å (1.1 μB on Co)", "energy_meV_per_magnetic_atom": 49}]}, "structure": {"cell": {"a": 3.11, "b": 10.601, "c": 10.805}, "sites": [["Ca", "4c", 0, 0.1085, 0.25], ["Co", "4c", 0, 0.8392, 0.25], ["Ta", "8f", 0, 0.3693, 0.0556], ["N", "4a", 0, 0, 0], ["N", "4c", 0, 0.443, 0.25], ["N", "8f", 0, 0.2705, 0.6071]], "relaxed_in": "r²SCAN", "starting_structure": "a calculated one from the Alexandria database"}, "ground_state": {"method": "r²SCAN", "program": "dft", "energy_above_hull_meV_per_atom": 126}, "notes_on_the_results": {"notes": ["By their coarse meshes of k-points, the list's energies can be several meV off.", "Spins are parallel out to 5.52 Å, and opposed in all of the Co–Co pairs at 5.93 Å and in none at 6.22 Å. The spins form alternating (001) layers, 5.4 Å apart.", "This is the lowest state found from 17 collinear starts. The list's distances and energies, per Co, are from rougher runs with fewer k-points, on the structure relaxed from parallel spins. With the two compared states relaxed and with the full k-points, this state lies 54 meV per Co below parallel spins. The list leaves out further states, from −18.1 up.", "The ground state's bands, in r²SCAN, touch or overlap only slightly, and that functional can close a real gap."]}}